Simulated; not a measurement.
{"formula": "VNi4Pt", "space_group": "F-43m", "property": "optical response and colour of a metal", "method": {"name": "r²SCAN", "program": "dft", "known_error": "In our tests on 21 metals, its reflectance near 633 nm missed the measured one by 4 percentage points in the median, but by 19 to 28 in copper, TiN and AuAl₂, and in an earlier test by 38 in VN."}, "notes": ["The spectrum is that of independent particles, without local fields or spin–orbit coupling. The free electrons' damping isn't calculated, but taken as 0.1 eV. The transitions between bands are smeared by 0.1 eV, and their lifetimes, which would smooth peaks and dips, are left out.", "A reflectance is a flat surface's at normal incidence, and the colour is that of its mirror reflection in daylight. They and ε are means over polarisations. The film is free-standing and has that mean ε, and the sunlight is AM1.5G. The sphere is far smaller than the wavelength, and a value for a range is a mean over photon energy. The dip is the lowest clear local minimum from 390 to 750 nm, and its place is only rough.", "These are the figures of the magnetic order that is given, and can change much with that order. The plasma energy and colour can be far off if the moments are false.", "The lowest plasmon is taken as the first energy at which ε₁ rises through zero with an ε₂ under 2, or under 5 if that zero is sharp. The strongest peak of energy loss can lie far higher. Over 8 eV ε₁ often grazes zero, so the plasmon can be many eV wide, and another zero could have counted. Its energy hasn't been tested against measurement."], "caution": "The crystal's structure or ground state is in some doubt; see the notes after the results.", "values": {"unscreened_plasma_energy_of_free_electrons_eV": 3.07, "lowest_plasmon_eV": 9.06, "interband_onset_eV": null, "reflectance_percent": {"450 nm": 66, "550 nm": 70, "633 nm": 69, "650 nm": 70}, "permittivity_at_633_nm": {"ε1": -13, "ε2": 32}, "dip_in_reflectance": {"wavelength_nm": 400, "reflectance_percent": 60}, "interband_ε2": {"0.5 eV": 105, "0.75 eV": 133, "1 eV": 97, "1.25 eV": 60, "1.5 eV": 46, "2 eV": 32, "3 eV": 16, "5 eV": 6.2}, "plasmonic_quality_−ε1/ε2_at_633_nm": 0.41, "colour_CIELAB": {"L*": 87, "a*": -1, "b*": 3, "C*": 3}, "sunlight_absorbed_by_an_opaque_piece_percent": 29, "daylight_through_a_10_nm_film_percent": 13, "absorption_of_a_small_sphere_in_water_um2_per_um3": {"400 to 700 nm": 11, "700 to 1350 nm": 2.5}, "mean_interband_ε2_from_800_to_2500_nm": 90}, "structure": {"cell": {"a": 6.535}, "sites": [["V", "4a", 0, 0, 0], ["Ni", "16e", 0.6251, 0.6251, 0.6251], ["Pt", "4c", 0.25, 0.25, 0.25]], "relaxed_in": "r²SCAN", "starting_structure": "a calculated one from the Alexandria database"}, "ground_state": {"method": "r²SCAN", "program": "dft", "energy_above_hull_meV_per_atom": 83, "magnetic_order": "ferrimagnetic"}, "notes_on_the_results": {"notes": ["The mean ε₁ first rises through zero at 0.23 eV, but with an ε₂ of 126 that is too damped to count as a plasmon. The lowest zero that is sharp, or has little loss, is the plasmon at 9.06 eV.", "Up to 8 eV, the mean ε₂ of the transitions between bands has a local peak of 135 at 0.7 eV. It is already over 1 at 0.3 eV, the lowest energy that is looked at, so no onset is given. A clear window, in which it stays under 1 just above the plasmon, is looked for only where the plasmon lies under 5 eV.", "The absorption of a small sphere of it in water has no strong, clear peak between 0.5 and 5 eV, but rises to 79 μm² per μm³ by 5 eV. The sphere's plasmon needs ε₁ near −3.5 and a small ε₂.", "The remaining notes are on the crystal's structure and ground state.", "DFT often gives a metal weak moments that the real one lacks, so this one's may not be real."]}, "run_times": {"this_property": ["r²SCAN single point with independent-particle optics (6 atoms, 11×11×11 k-mesh, 107 bands, k·p interpolation between the k-points, spin-polarised): 58 s on 4 vCPUs (AMD EPYC)."]}}